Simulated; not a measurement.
{"formula": "PS5Cl", "space_group": "P1", "property": "spin–orbit splittings at the band edges", "method": {"name": "r²SCAN with spin–orbit coupling", "program": "dft", "known_error": "In our tests on 11 semiconductors with no atom heavier than tellurium, r²SCAN's split-off energies were typically 5% under the measured ones (in Carrier and Wei, arXiv:cond-mat/0403409), while its gaps are usually too narrow, and its spin splittings have had only one test against measurement (Sakano et al., arXiv:1205.3005)."}, "notes": ["The bands, and so the gap, were made self-consistent with spin–orbit coupling, with no atom moved.", "Coordinates of k are in the reciprocal axes of the conventional cell.", "The remaining notes are on the crystal's structure and ground state.", "The gap in r²SCAN+rVV10 is typically 20 to 30% too narrow, by our tests."], "structure": {"cell": {"a": 5.402, "b": 6.107, "c": 6.75, "alpha": 102.29, "beta": 106.08, "gamma": 113.05}, "sites": [["P", "1a", 0, 0, 0], ["S", "1a", 0.1281, -0.0052, 0.7619], ["S", "1a", 0.2666, 0.0123, 0.3049], ["S", "1a", 0.3924, 0.5764, 0.6112], ["S", "1a", 0.5734, 0.3939, 0.4517], ["S", "1a", 0.6101, 0.6705, 0.9425], ["Cl", "1a", 0.925, 0.3029, 0.087]], "relaxed_in": "r²SCAN+rVV10", "starting_structure": "a calculated one from the Alexandria database"}, "values": {"r²SCAN_gap_without_the_coupling_eV": 2.54, "r²SCAN_gap_with_the_coupling_eV": 2.53, "valence_top_at": "zone-boundary point k = (0.5, 0, 0)", "conduction_bottom_at": "near k = (0.17, −0.52, 0.22)", "valence_spin_splitting_meV": 0, "valence_spin_splitting_coefficient_α_eV_Å": "under 0.05", "conduction_spin_splitting_meV": 7}, "ground_state": {"method": "r²SCAN+rVV10", "program": "dft", "energy_above_hull_meV_per_atom": 30, "magnetic_order": "none"}, "notes_on_the_results": {"notes": ["Without the coupling, neither edge is a threefold level that lies clear of the other bands, so no split-off energy is given.", "Spins at the valence edge: the band's two branches lie within 1 meV of each other. Near the zone-boundary point k = (0.5, 0, 0) they have no splitting that is linear in k, or one with a coefficient under 0.05 eV Å. The fit gives about 0.027, which is too small to be resolved here.", "Spins at the conduction edge: the band's two branches lie 7.4 meV apart. The edge is a valley away from the k-points at which time reversal makes them meet, so it has no linear coefficient."]}, "run_times": {"this_property": ["r²SCAN single point, 2 runs (7 atoms): 12 s (60 k-points) and 18 s (210 k-points) on 4 vCPUs (Intel Xeon).", "r²SCAN single point with band energies (7 atoms, 60 k-points, bands at 198 k-points): 12 s on 16 vCPUs (Intel Xeon).", "r²SCAN single point with band energies, 2 runs (7 atoms, 60 k-points): 11 s (bands at 45 k-points) and 25 s (bands at 66 k-points) on 4 vCPUs (Intel Xeon).", "r²SCAN+SOC single point with band energies (7 atoms, 60 k-points, with a search for the band edges over many further k-points): 30 s on 16 vCPUs (Intel Xeon).", "Together these used 16 vCPU-minutes."]}}